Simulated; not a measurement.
{"material": "amorphous Al₀.₇Si₀.₃O₁.₆₅ on GaN", "family": "amorphous insulators on GaN and silicon carbide", "design": {"channel": "GaN", "host": "Al", "guest": "Si", "share": 0.3, "nitrogen": 0}, "what": "one periodic stack of amorphous Al₀.₇Si₀.₃O₁.₆₅ and GaN(0001), with two interfaces", "formula": "Al34Ga120H18N120O88Si14", "method": "Quenched from the melt with the learned potential PET-MAD, and partly relaxed in r²SCAN with the channel's inner planes held. The barriers use this stack's line-up, HSE06 edges for the channel, and dielectric-dependent PBE0 edges for the vibrating glass. The channel is two mirrored halves, whose backs are capped with hydrogen and face each other across a gap.", "check_against_measurements": {"summary": "Barriers for holes were compared with 18 photoemission values from three groups, mostly of simple oxides on GaN. A change of insulator within one group's values was 0.63 eV off, against 1.03 eV for predicting no change, but among the metal oxides alone it was hardly better than predicting no change. Barriers for electrons failed the same check (1.6 eV off, no better than no change), and oxynitrides, the interface's own dipole and the other properties are unchecked.", "properties": {"barrier for holes": {"bar": "missed, with an error in a change of 0.63 eV, where 0.5 was allowed and predicting no change gives 1.03", "least_change_taken_as_resolved": "0.65 eV"}}, "failed": {"barrier for electrons": "an error in a change of 1.63 eV, against a bar of 0.50 and 1.60 for predicting no change"}}, "known_limit": "Against 12 measured cases on GaN and SiC, ten of this method's conduction edges were within about 0.8 eV, as often high as low. MgO's was about 3 eV too low, and that of an oxide of Al and Ti 1.5 eV too high. So a change in the barrier for electrons between insulators was no better than predicting none.", "caveats": ["By our own rule, a cell is partly crystallised if its cations' strongest Bragg peak is over half a perfect crystal's. Glassy ones have 0.15 to 0.4 of it, and some lie between.", "The hybrid's gaps of these glasses can miss those of real films by about 2 eV either way. Silica's is 9.9 eV against a measured 8.9 (Afanas'ev and Stesmans, 2000), and MgO's barriers on GaN are 2.3 eV for holes and 0.1 for electrons, against a measured 1.2 and 2.8 (Supardan and colleagues, 2019)."], "against_photoemission": "This very pair wasn't compared. In the check's Al₂O₃ on GaN, the insulator's conduction edge over the channel's valence edge is 0.13 eV above the median of 3 series of measurements (whose values span 0.8 eV), and the barrier for holes is within 0.1 eV of the median of 2 series of measurements (whose values span 0.8 eV). This design may miss by another amount.", "quench_ps": 13.8, "partly_crystallised": false, "strongest_bragg_peak_of_the_cations": 0.246, "barriers_ev": {"electrons": 2.879, "holes": 1.834}, "r2scan_gap_at_one_k_point_ev": 2.224, "largest_force_left_ev_angstrom": 0.102, "structure_from_learned_potential": {"lattice_angstrom": [[9.567, 5.524, 0.0], [-9.567, 5.524, 0.0], [0.0, 0.0, 47.539]], "sites_fractional": [["Ga", 0.0027, 0.5034, 0.5877], ["Ga", 0.1694, 0.8399, 0.5888], ["Ga", 0.9978, 0.0014, 0.5909], ["Ga", 0.1695, 0.336, 0.5896], ["Ga", 0.3372, 0.6729, 0.5896], ["Ga", 0.3323, 0.1678, 0.5885], ["Ga", 0.5059, 0.5173, 0.5941], ["Ga", 0.6583, 0.8223, 0.5908], ["Ga", 0.5051, 0.0015, 0.5882], ["Ga", 0.6637, 0.3318, 0.587], ["Ga", 0.8354, 0.67, 0.5913], ["Ga", 0.8319, 0.1655, 0.5916], ["N", 0.1687, 0.6724, 0.5762], ["N", 0.3376, 0.0018, 0.5759], ["N", 0.1649, 0.1689, 0.5764], ["N", 0.3356, 0.5042, 0.5776], ["N", 0.5008, 0.835, 0.5753], ["N", 0.5005, 0.3378, 0.5775], ["N", 0.6721, 0.6647, 0.5756], ["N", 0.8258, 0.9959, 0.5781], ["N", 0.6707, 0.1711, 0.5759], ["N", 0.8326, 0.4997, 0.5775], ["N", 0.0017, 0.8355, 0.5769], ["N", 0.0016, 0.334, 0.5766], ["Ga", 0.1678, 0.668, 0.5352], ["Ga", 0.334, 1.0, 0.535], ["Ga", 0.1658, 0.1668, 0.5355], ["Ga", 0.3344, 0.5005, 0.5361], ["Ga", 0.5006, 0.8333, 0.535], ["Ga", 0.4998, 0.3348, 0.5359], ["Ga", 0.6669, 0.6658, 0.5356], ["Ga", 0.8316, 0.9989, 0.5365], ["Ga", 0.6678, 0.1672, 0.535], ["Ga", 0.8333, 0.5009, 0.5354], ["Ga", 0.9997, 0.8335, 0.5358], ["Ga", 0.0001, 0.3326, 0.5356], ["N", 0.0, 0.5, 0.5221], ["N", 0.1667, 0.8333, 0.5221], ["N", 0.0, 0.0, 0.5221], ["N", 0.1667, 0.3333, 0.5221], ["N", 0.3333, 0.6667, 0.5221], ["N", 0.3333, 0.1667, 0.5221], ["N", 0.5, 0.5, 0.5221], ["N", 0.6667, 0.8333, 0.5221], ["N", 0.5, 0.0, 0.5221], ["N", 0.6667, 0.3333, 0.5221], ["N", 0.8333, 0.6667, 0.5221], ["N", 0.8333, 0.1667, 0.5221], ["Ga", 0.0, 0.5, 0.4809], ["Ga", 0.1667, 0.8333, 0.4809], ["Ga", 0.0, 0.0, 0.4809], ["Ga", 0.1667, 0.3333, 0.4809], ["Ga", 0.3333, 0.6667, 0.4809], ["Ga", 0.3333, 0.1667, 0.4809], ["Ga", 0.5, 0.5, 0.4809], ["Ga", 0.6667, 0.8333, 0.4809], ["Ga", 0.5, 0.0, 0.4809], ["Ga", 0.6667, 0.3333, 0.4809], ["Ga", 0.8333, 0.6667, 0.4809], ["Ga", 0.8333, 0.1667, 0.4809], ["N", 0.1667, 0.6667, 0.4675], ["N", 0.3333, 1.0, 0.4675], ["N", 0.1667, 0.1667, 0.4675], ["N", 0.3333, 0.5, 0.4675], ["N", 0.5, 0.8333, 0.4675], ["N", 0.5, 0.3333, 0.4675], ["N", 0.6667, 0.6667, 0.4675], ["N", 0.8333, 1.0, 0.4675], ["N", 0.6667, 0.1667, 0.4675], ["N", 0.8333, 0.5, 0.4675], ["N", 0.0, 0.8333, 0.4675], ["N", 1.0, 0.3333, 0.4675], ["Ga", 0.1667, 0.6667, 0.4263], ["Ga", 0.3333, 1.0, 0.4263], ["Ga", 0.1667, 0.1667, 0.4263], ["Ga", 0.3333, 0.5, 0.4263], ["Ga", 0.5, 0.8333, 0.4263], ["Ga", 0.5, 0.3333, 0.4263], ["Ga", 0.6667, 0.6667, 0.4263], ["Ga", 0.8333, 1.0, 0.4263], ["Ga", 0.6667, 0.1667, 0.4263], ["Ga", 0.8333, 0.5, 0.4263], ["Ga", 0.0, 0.8333, 0.4263], ["Ga", 1.0, 0.3333, 0.4263], ["N", 0.0, 0.5, 0.4128], ["N", 0.1667, 0.8333, 0.4128], ["N", 0.0, 0.0, 0.4128], ["N", 0.1667, 0.3333, 0.4128], ["N", 0.3333, 0.6667, 0.4128], ["N", 0.3333, 0.1667, 0.4128], ["N", 0.5, 0.5, 0.4128], ["N", 0.6667, 0.8333, 0.4128], ["N", 0.5, 0.0, 0.4128], ["N", 0.6667, 0.3333, 0.4128], ["N", 0.8333, 0.6667, 0.4128], ["N", 0.8333, 0.1667, 0.4128], ["Ga", 0.0, 0.5, 0.3717], ["Ga", 0.1667, 0.8333, 0.3717], ["Ga", 0.0, 0.0, 0.3717], ["Ga", 0.1667, 0.3333, 0.3717], ["Ga", 0.3333, 0.6667, 0.3717], ["Ga", 0.3333, 0.1667, 0.3717], ["Ga", 0.5, 0.5, 0.3717], ["Ga", 0.6667, 0.8333, 0.3717], ["Ga", 0.5, 0.0, 0.3717], ["Ga", 0.6667, 0.3333, 0.3717], ["Ga", 0.8333, 0.6667, 0.3717], ["Ga", 0.8333, 0.1667, 0.3717], ["N", 0.1667, 0.6667, 0.3582], ["N", 0.3333, 1.0, 0.3582], ["N", 0.1667, 0.1667, 0.3582], ["N", 0.3333, 0.5, 0.3582], ["N", 0.5, 0.8333, 0.3582], ["N", 0.5, 0.3333, 0.3582], ["N", 0.6667, 0.6667, 0.3582], ["N", 0.8333, 1.0, 0.3582], ["N", 0.6667, 0.1667, 0.3582], ["N", 0.8333, 0.5, 0.3582], ["N", 0.0, 0.8333, 0.3582], ["N", 1.0, 0.3333, 0.3582], ["H", 0.3333, 1.0, 0.3368], ["H", 0.1667, 0.1667, 0.3368], ["H", 0.3333, 0.5, 0.3368], ["H", 0.5, 0.8333, 0.3368], ["H", 0.6667, 0.6667, 0.3368], ["H", 0.6667, 0.1667, 0.3368], ["H", 0.8333, 0.5, 0.3368], ["H", 0.0, 0.8333, 0.3368], ["H", 1.0, 0.3333, 0.3368], ["Ga", 0.0042, 0.5064, 0.0], ["Ga", 0.1704, 0.8374, 0.9999], ["Ga", 0.9918, 0.0012, 0.997], ["Ga", 0.168, 0.3359, 0.003], ["Ga", 0.3604, 0.6739, 0.9985], ["Ga", 0.3355, 0.1671, 0.0019], ["Ga", 0.5046, 0.4989, 0.9995], ["Ga", 0.6618, 0.8201, 0.9966], ["Ga", 0.5034, 0.0009, 0.0005], ["Ga", 0.672, 0.3398, 0.0029], ["Ga", 0.8332, 0.685, 0.9997], ["Ga", 0.8349, 0.1721, 0.0019], ["N", 0.1799, 0.6709, 0.0102], ["N", 0.3349, 0.0005, 0.0145], ["N", 0.1647, 0.1637, 0.013], ["N", 0.3389, 0.5005, 0.0134], ["N", 0.5091, 0.8406, 0.0146], ["N", 0.5021, 0.334, 0.0144], ["N", 0.6632, 0.6628, 0.0148], ["N", 0.8269, 0.9994, 0.012], ["N", 0.6691, 0.1708, 0.014], ["N", 0.8375, 0.5138, 0.0131], ["N", 0.0054, 0.8409, 0.0127], ["N", 0.9999, 0.3385, 0.015], ["Ga", 0.1695, 0.6676, 0.0534], ["Ga", 0.3337, 0.9998, 0.0549], ["Ga", 0.1656, 0.1648, 0.0543], ["Ga", 0.3349, 0.5009, 0.0546], ["Ga", 0.5017, 0.8342, 0.0547], ["Ga", 0.5001, 0.334, 0.0551], ["Ga", 0.6662, 0.6665, 0.0549], ["Ga", 0.8317, 0.9986, 0.0537], ["Ga", 0.6666, 0.1663, 0.055], ["Ga", 0.8343, 0.5029, 0.0544], ["Ga", 0.0008, 0.8347, 0.0542], ["Ga", 0.9996, 0.334, 0.0554], ["N", 0.0, 0.5, 0.0681], ["N", 0.1667, 0.8333, 0.0681], ["N", 0.0, 0.0, 0.0681], ["N", 0.1667, 0.3333, 0.0681], ["N", 0.3333, 0.6667, 0.0681], ["N", 0.3333, 0.1667, 0.0681], ["N", 0.5, 0.5, 0.0681], ["N", 0.6667, 0.8333, 0.0681], ["N", 0.5, 0.0, 0.0681], ["N", 0.6667, 0.3333, 0.0681], ["N", 0.8333, 0.6667, 0.0681], ["N", 0.8333, 0.1667, 0.0681], ["Ga", 0.0, 0.5, 0.1093], ["Ga", 0.1667, 0.8333, 0.1093], ["Ga", 0.0, 0.0, 0.1093], ["Ga", 0.1667, 0.3333, 0.1093], ["Ga", 0.3333, 0.6667, 0.1093], ["Ga", 0.3333, 0.1667, 0.1093], ["Ga", 0.5, 0.5, 0.1093], ["Ga", 0.6667, 0.8333, 0.1093], ["Ga", 0.5, 0.0, 0.1093], ["Ga", 0.6667, 0.3333, 0.1093], ["Ga", 0.8333, 0.6667, 0.1093], ["Ga", 0.8333, 0.1667, 0.1093], ["N", 0.1667, 0.6667, 0.1227], ["N", 0.3333, 1.0, 0.1227], ["N", 0.1667, 0.1667, 0.1227], ["N", 0.3333, 0.5, 0.1227], ["N", 0.5, 0.8333, 0.1227], ["N", 0.5, 0.3333, 0.1227], ["N", 0.6667, 0.6667, 0.1227], ["N", 0.8333, 1.0, 0.1227], ["N", 0.6667, 0.1667, 0.1227], ["N", 0.8333, 0.5, 0.1227], ["N", 0.0, 0.8333, 0.1227], ["N", 1.0, 0.3333, 0.1227], ["Ga", 0.1667, 0.6667, 0.1639], ["Ga", 0.3333, 1.0, 0.1639], ["Ga", 0.1667, 0.1667, 0.1639], ["Ga", 0.3333, 0.5, 0.1639], ["Ga", 0.5, 0.8333, 0.1639], ["Ga", 0.5, 0.3333, 0.1639], ["Ga", 0.6667, 0.6667, 0.1639], ["Ga", 0.8333, 1.0, 0.1639], ["Ga", 0.6667, 0.1667, 0.1639], ["Ga", 0.8333, 0.5, 0.1639], ["Ga", 0.0, 0.8333, 0.1639], ["Ga", 1.0, 0.3333, 0.1639], ["N", 0.0, 0.5, 0.1774], ["N", 0.1667, 0.8333, 0.1774], ["N", 0.0, 0.0, 0.1774], ["N", 0.1667, 0.3333, 0.1774], ["N", 0.3333, 0.6667, 0.1774], ["N", 0.3333, 0.1667, 0.1774], ["N", 0.5, 0.5, 0.1774], ["N", 0.6667, 0.8333, 0.1774], ["N", 0.5, 0.0, 0.1774], ["N", 0.6667, 0.3333, 0.1774], ["N", 0.8333, 0.6667, 0.1774], ["N", 0.8333, 0.1667, 0.1774], ["Ga", 0.0, 0.5, 0.2185], ["Ga", 0.1667, 0.8333, 0.2185], ["Ga", 0.0, 0.0, 0.2185], ["Ga", 0.1667, 0.3333, 0.2185], ["Ga", 0.3333, 0.6667, 0.2185], ["Ga", 0.3333, 0.1667, 0.2185], ["Ga", 0.5, 0.5, 0.2185], ["Ga", 0.6667, 0.8333, 0.2185], ["Ga", 0.5, 0.0, 0.2185], ["Ga", 0.6667, 0.3333, 0.2185], ["Ga", 0.8333, 0.6667, 0.2185], ["Ga", 0.8333, 0.1667, 0.2185], ["N", 0.1667, 0.6667, 0.232], ["N", 0.3333, 1.0, 0.232], ["N", 0.1667, 0.1667, 0.232], ["N", 0.3333, 0.5, 0.232], ["N", 0.5, 0.8333, 0.232], ["N", 0.5, 0.3333, 0.232], ["N", 0.6667, 0.6667, 0.232], ["N", 0.8333, 1.0, 0.232], ["N", 0.6667, 0.1667, 0.232], ["N", 0.8333, 0.5, 0.232], ["N", 0.0, 0.8333, 0.232], ["N", 1.0, 0.3333, 0.232], ["H", 0.3333, 1.0, 0.2535], ["H", 0.1667, 0.1667, 0.2535], ["H", 0.3333, 0.5, 0.2535], ["H", 0.5, 0.8333, 0.2535], ["H", 0.6667, 0.6667, 0.2535], ["H", 0.6667, 0.1667, 0.2535], ["H", 0.8333, 0.5, 0.2535], ["H", 0.0, 0.8333, 0.2535], ["H", 1.0, 0.3333, 0.2535], ["O", 0.7489, 0.1462, 0.8709], ["O", 0.0931, 0.7747, 0.8006], ["O", 0.0591, 0.3043, 0.8145], ["Si", 0.0667, 0.0246, 0.8839], ["O", 0.3956, 0.027, 0.6632], ["O", 0.2869, 0.7923, 0.7658], ["O", 0.5786, 0.5656, 0.7718], ["Al", 0.2911, 0.1577, 0.6991], ["O", 0.5913, 0.4439, 0.8196], ["Si", 0.7338, 0.2246, 0.7825], ["O", 0.1514, 0.34, 0.9655], ["Al", 0.6773, 0.6995, 0.8815], ["Al", 0.5238, 0.3176, 0.9461], ["O", 0.3592, 0.6769, 0.7226], ["O", 0.6696, 0.4449, 0.7374], ["O", 0.8557, 0.2082, 0.6289], ["Al", 0.5296, 0.37, 0.6554], ["O", 0.2476, 0.4066, 0.8654], ["O", 0.8684, 0.2282, 0.9607], ["Al", 0.6259, 0.1762, 0.8481], ["O", 0.6545, 0.1068, 0.6773], ["Al", 0.0545, 0.6466, 0.6996], ["Al", 0.3083, 0.3907, 0.6515], ["O", 0.6864, 0.9457, 0.7214], ["O", 0.8875, 0.5551, 0.8188], ["O", 0.7504, 0.8686, 0.8646], ["Al", 0.9048, 0.6923, 0.7956], ["O", 0.8388, 0.8021, 0.6756], ["Al", 0.1499, 0.5795, 0.8678], ["Si", 0.6068, 0.5596, 0.7385], ["O", 0.3567, 0.289, 0.6722], ["O", 0.1587, 0.7725, 0.7241], ["O", 0.0773, 0.6817, 0.8581], ["O", 0.8168, 0.8051, 0.9698], ["O", 0.1899, 0.4141, 0.713], ["O", 0.5122, 0.6074, 0.8677], ["Al", 0.8467, 0.4906, 0.7477], ["Si", 0.9784, 0.1628, 0.7971], ["Al", 0.0743, 0.6397, 0.8218], ["Si", 0.0771, 0.0575, 0.7474], ["Al", 0.3573, 0.0114, 0.9499], ["O", 0.1785, 0.8815, 0.9613], ["O", 0.9704, 0.334, 0.6751], ["O", 0.9626, 0.4971, 0.9624], ["O", 0.4644, 0.0978, 0.8625], ["Al", 0.1685, 0.6736, 0.643], ["O", 0.2932, 0.977, 0.915], ["Al", 0.7355, 0.4986, 0.8399], ["Al", 0.8198, 0.0726, 0.7425], ["O", 0.228, 0.1303, 0.882], ["Al", 0.085, 0.2961, 0.8828], ["O", 0.1759, 0.6434, 0.6775], ["O", 0.8445, 0.3841, 0.7747], ["O", 0.729, 0.3585, 0.8591], ["O", 0.9309, 0.6354, 0.6771], ["O", 0.1592, 0.1421, 0.7201], ["Al", 0.8435, 0.8941, 0.9361], ["Si", 0.3462, 0.5384, 0.7083], ["Al", 0.5258, 0.2531, 0.7469], ["O", 0.7828, 0.6289, 0.8681], ["O", 0.6826, 0.328, 0.9626], ["O", 0.879, 0.2138, 0.7198], ["O", 0.1798, 0.8381, 0.6308], ["Si", 0.2519, 0.9946, 0.6471], ["O", 0.2902, 0.1153, 0.6249], ["Al", 0.0059, 0.3559, 0.6397], ["O", 0.831, 0.6606, 0.6291], ["Al", 0.8654, 0.885, 0.8361], ["O", 0.4513, 0.2949, 0.7748], ["O", 0.1847, 0.5702, 0.8303], ["O", 0.7859, 0.9926, 0.9185], ["Si", 0.8082, 0.6484, 0.6627], ["O", 0.9866, 0.1118, 0.8746], ["Al", 0.975, 0.968, 0.6627], ["O", 0.506, 0.6985, 0.9694], ["O", 0.6749, 0.1807, 0.8135], ["Si", 0.0164, 0.2233, 0.9495], ["Al", 0.5352, 0.6111, 0.9404], ["Al", 0.8367, 0.1597, 0.6824], ["O", 0.0335, 0.5181, 0.6266], ["O", 0.3807, 0.173, 0.9637], ["O", 0.0022, 0.8914, 0.8616], ["O", 0.046, 0.266, 0.9175], ["O", 0.3239, 0.6903, 0.6285], ["O", 0.8328, 0.1409, 0.7777], ["Al", 0.2257, 0.4336, 0.8247], ["Al", 0.467, 0.7062, 0.6497], ["O", 0.4282, 0.9339, 0.718], ["Si", 0.4911, 0.4318, 0.7938], ["O", 0.8126, 0.7514, 0.8132], ["O", 0.8904, 0.0369, 0.6825], ["O", 0.2972, 0.6395, 0.8873], ["O", 0.4972, 0.2615, 0.9124], ["Al", 0.1173, 0.8596, 0.9262], ["O", 0.4585, 0.4999, 0.7212], ["O", 0.0107, 0.7076, 0.9098], ["O", 0.0113, 0.4037, 0.8743], ["O", 0.5563, 0.8276, 0.6742], ["O", 0.9787, 0.0651, 0.9595], ["O", 0.3997, 0.5126, 0.9169], ["O", 0.5654, 0.7028, 0.6209], ["O", 0.5407, 0.4754, 0.9606], ["O", 0.4482, 0.4231, 0.6284], ["O", 0.6203, 0.17, 0.7577], ["Al", 0.5593, 0.9406, 0.6987], ["O", 0.0143, 0.9446, 0.9152], ["O", 0.9084, 0.975, 0.7378], ["O", 0.4395, 0.1922, 0.7159], ["O", 0.3584, 0.439, 0.8062], ["O", 0.9315, 0.6636, 0.7602], ["O", 0.3698, 0.5467, 0.6722], ["O", 0.9871, 0.9937, 0.6279], ["O", 0.5547, 0.0123, 0.6252], ["Al", 0.8309, 0.3254, 0.8824], ["O", 0.7159, 0.7043, 0.7248], ["Al", 0.9646, 0.7209, 0.8762], ["Al", 0.7873, 0.8652, 0.7079], ["Al", 0.0213, 0.3779, 0.711], ["Si", 0.3172, 0.7935, 0.7329], ["O", 0.073, 0.1625, 0.7713], ["O", 0.6907, 0.7178, 0.9191], ["Al", 0.1297, 0.8023, 0.7629], ["Si", 0.5565, 0.108, 0.6505], ["O", 0.9672, 0.4957, 0.7218], ["O", 0.1239, 0.9552, 0.7597], ["Si", 0.3717, 0.5456, 0.8855], ["O", 0.6556, 0.5216, 0.6703], ["O", 0.9172, 0.0344, 0.8177], ["O", 0.1551, 0.0037, 0.6726], ["O", 0.4827, 0.9813, 0.9629], ["Al", 0.384, 0.1259, 0.8905], ["O", 0.8179, 0.3534, 0.9168], ["Al", 0.7936, 0.0249, 0.8835], ["O", 0.5947, 0.2656, 0.6407], ["O", 0.161, 0.3493, 0.6306], ["Si", 0.8359, 0.3578, 0.9494]]}, "structure_after_r2scan": {"lattice_angstrom": [[9.567, 5.524, 0.0], [-9.567, 5.524, 0.0], [0.0, 0.0, 47.539]], "sites_fractional": [["Ga", 0.0015, 0.501, 0.5879], ["Ga", 0.1684, 0.8376, 0.589], ["Ga", 0.9965, 0.9989, 0.5912], ["Ga", 0.1686, 0.3341, 0.5898], ["Ga", 0.3361, 0.6711, 0.5899], ["Ga", 0.3313, 0.1655, 0.5889], ["Ga", 0.5053, 0.5163, 0.5948], ["Ga", 0.6566, 0.8197, 0.5911], ["Ga", 0.5043, 0.9998, 0.5883], ["Ga", 0.663, 0.3305, 0.5873], ["Ga", 0.8342, 0.6678, 0.5912], ["Ga", 0.8308, 0.1635, 0.5914], ["N", 0.1675, 0.6703, 0.5763], ["N", 0.3365, 0.9997, 0.576], ["N", 0.1638, 0.1669, 0.5766], ["N", 0.3347, 0.5025, 0.5778], ["N", 0.4997, 0.8331, 0.5754], ["N", 0.4993, 0.3357, 0.5778], ["N", 0.6709, 0.6632, 0.5756], ["N", 0.8249, 0.9937, 0.5782], ["N", 0.6694, 0.1694, 0.5759], ["N", 0.8323, 0.4982, 0.5774], ["N", 0.001, 0.8335, 0.577], ["N", 0.0013, 0.3325, 0.5765], ["Ga", 0.1677, 0.6679, 0.5354], ["Ga", 0.3339, 0.9998, 0.5352], ["Ga", 0.1656, 0.1666, 0.5357], ["Ga", 0.3344, 0.5004, 0.5364], ["Ga", 0.5004, 0.8331, 0.5352], ["Ga", 0.4997, 0.3347, 0.5362], ["Ga", 0.6667, 0.6657, 0.5357], ["Ga", 0.8313, 0.9984, 0.5367], ["Ga", 0.6676, 0.167, 0.5351], ["Ga", 0.8331, 0.5006, 0.5356], ["Ga", 0.9996, 0.8333, 0.5359], ["Ga", 0.0003, 0.3325, 0.5357], ["N", 0.0, 0.5, 0.5221], ["N", 0.1667, 0.8333, 0.5221], ["N", 0.0, 0.0, 0.5221], ["N", 0.1667, 0.3333, 0.5221], ["N", 0.3333, 0.6667, 0.5221], ["N", 0.3333, 0.1667, 0.5221], ["N", 0.5, 0.5, 0.5221], ["N", 0.6667, 0.8333, 0.5221], ["N", 0.5, 0.0, 0.5221], ["N", 0.6667, 0.3333, 0.5221], ["N", 0.8333, 0.6667, 0.5221], ["N", 0.8333, 0.1667, 0.5221], ["Ga", 0.0, 0.5, 0.4809], ["Ga", 0.1667, 0.8333, 0.4809], ["Ga", 0.0, 0.0, 0.4809], ["Ga", 0.1667, 0.3333, 0.4809], ["Ga", 0.3333, 0.6667, 0.4809], ["Ga", 0.3333, 0.1667, 0.4809], ["Ga", 0.5, 0.5, 0.4809], ["Ga", 0.6667, 0.8333, 0.4809], ["Ga", 0.5, 0.0, 0.4809], ["Ga", 0.6667, 0.3333, 0.4809], ["Ga", 0.8333, 0.6667, 0.4809], ["Ga", 0.8333, 0.1667, 0.4809], ["N", 0.1667, 0.6667, 0.4675], ["N", 0.3333, 1.0, 0.4675], ["N", 0.1667, 0.1667, 0.4675], ["N", 0.3333, 0.5, 0.4675], ["N", 0.5, 0.8333, 0.4675], ["N", 0.5, 0.3333, 0.4675], ["N", 0.6667, 0.6667, 0.4675], ["N", 0.8333, 1.0, 0.4675], ["N", 0.6667, 0.1667, 0.4675], ["N", 0.8333, 0.5, 0.4675], ["N", 0.0, 0.8333, 0.4675], ["N", 1.0, 0.3333, 0.4675], ["Ga", 0.1667, 0.6667, 0.4263], ["Ga", 0.3333, 1.0, 0.4263], ["Ga", 0.1667, 0.1667, 0.4263], ["Ga", 0.3333, 0.5, 0.4263], ["Ga", 0.5, 0.8333, 0.4263], ["Ga", 0.5, 0.3333, 0.4263], ["Ga", 0.6667, 0.6667, 0.4263], ["Ga", 0.8333, 1.0, 0.4263], ["Ga", 0.6667, 0.1667, 0.4263], ["Ga", 0.8333, 0.5, 0.4263], ["Ga", 0.0, 0.8333, 0.4263], ["Ga", 1.0, 0.3333, 0.4263], ["N", 0.0, 0.5, 0.4128], ["N", 0.1667, 0.8333, 0.4128], ["N", 0.0, 0.0, 0.4128], ["N", 0.1667, 0.3333, 0.4128], ["N", 0.3333, 0.6667, 0.4128], ["N", 0.3333, 0.1667, 0.4128], ["N", 0.5, 0.5, 0.4128], ["N", 0.6667, 0.8333, 0.4128], ["N", 0.5, 0.0, 0.4128], ["N", 0.6667, 0.3333, 0.4128], ["N", 0.8333, 0.6667, 0.4128], ["N", 0.8333, 0.1667, 0.4128], ["Ga", 0.0, 0.5, 0.3717], ["Ga", 0.1667, 0.8333, 0.3717], ["Ga", 0.0, 0.0, 0.3717], ["Ga", 0.1667, 0.3333, 0.3717], ["Ga", 0.3333, 0.6667, 0.3717], ["Ga", 0.3333, 0.1667, 0.3717], ["Ga", 0.5, 0.5, 0.3717], ["Ga", 0.6667, 0.8333, 0.3717], ["Ga", 0.5, 0.0, 0.3717], ["Ga", 0.6667, 0.3333, 0.3717], ["Ga", 0.8333, 0.6667, 0.3717], ["Ga", 0.8333, 0.1667, 0.3717], ["N", 0.1667, 0.6667, 0.3582], ["N", 0.3333, 1.0, 0.3582], ["N", 0.1667, 0.1667, 0.3582], ["N", 0.3333, 0.5, 0.3582], ["N", 0.5, 0.8333, 0.3582], ["N", 0.5, 0.3333, 0.3582], ["N", 0.6667, 0.6667, 0.3582], ["N", 0.8333, 1.0, 0.3582], ["N", 0.6667, 0.1667, 0.3582], ["N", 0.8333, 0.5, 0.3582], ["N", 0.0, 0.8333, 0.3582], ["N", 1.0, 0.3333, 0.3582], ["H", 0.3333, 1.0, 0.3368], ["H", 0.1667, 0.1667, 0.3368], ["H", 0.3333, 0.5, 0.3368], ["H", 0.5, 0.8333, 0.3368], ["H", 0.6667, 0.6667, 0.3368], ["H", 0.6667, 0.1667, 0.3368], ["H", 0.8333, 0.5, 0.3368], ["H", 0.0, 0.8333, 0.3368], ["H", 1.0, 0.3333, 0.3368], ["Ga", 0.0024, 0.5048, 0.9998], ["Ga", 0.1685, 0.8365, 0.9999], ["Ga", 0.9917, 0.0014, 0.9972], ["Ga", 0.1667, 0.3353, 0.0029], ["Ga", 0.3587, 0.6727, 0.9983], ["Ga", 0.3347, 0.166, 0.0019], ["Ga", 0.5028, 0.4976, 0.9994], ["Ga", 0.6609, 0.818, 0.9967], ["Ga", 0.5016, 0.999, 0.0003], ["Ga", 0.6706, 0.3386, 0.0027], ["Ga", 0.831, 0.6833, 0.9995], ["Ga", 0.8337, 0.1705, 0.0018], ["N", 0.178, 0.6697, 0.0102], ["N", 0.3336, 0.9992, 0.0145], ["N", 0.1648, 0.1637, 0.0131], ["N", 0.3375, 0.4995, 0.0134], ["N", 0.5084, 0.8391, 0.0144], ["N", 0.5014, 0.3331, 0.0144], ["N", 0.6616, 0.661, 0.0149], ["N", 0.8263, 0.9986, 0.0122], ["N", 0.6678, 0.1697, 0.0138], ["N", 0.8362, 0.5127, 0.0129], ["N", 0.0032, 0.84, 0.0127], ["N", 0.9986, 0.3375, 0.015], ["Ga", 0.1694, 0.6674, 0.0533], ["Ga", 0.3335, 0.9997, 0.0548], ["Ga", 0.1657, 0.165, 0.0543], ["Ga", 0.3348, 0.5008, 0.0545], ["Ga", 0.5017, 0.8342, 0.0545], ["Ga", 0.5, 0.334, 0.0551], ["Ga", 0.6659, 0.6663, 0.055], ["Ga", 0.8315, 0.9986, 0.0537], ["Ga", 0.6663, 0.1661, 0.0549], ["Ga", 0.8341, 0.5029, 0.0543], ["Ga", 0.0004, 0.8346, 0.0541], ["Ga", 0.9994, 0.334, 0.0553], ["N", 0.0, 0.5, 0.0681], ["N", 0.1667, 0.8333, 0.0681], ["N", 0.0, 0.0, 0.0681], ["N", 0.1667, 0.3333, 0.0681], ["N", 0.3333, 0.6667, 0.0681], ["N", 0.3333, 0.1667, 0.0681], ["N", 0.5, 0.5, 0.0681], ["N", 0.6667, 0.8333, 0.0681], ["N", 0.5, 0.0, 0.0681], ["N", 0.6667, 0.3333, 0.0681], ["N", 0.8333, 0.6667, 0.0681], ["N", 0.8333, 0.1667, 0.0681], ["Ga", 0.0, 0.5, 0.1093], ["Ga", 0.1667, 0.8333, 0.1093], ["Ga", 0.0, 0.0, 0.1093], ["Ga", 0.1667, 0.3333, 0.1093], ["Ga", 0.3333, 0.6667, 0.1093], ["Ga", 0.3333, 0.1667, 0.1093], ["Ga", 0.5, 0.5, 0.1093], ["Ga", 0.6667, 0.8333, 0.1093], ["Ga", 0.5, 0.0, 0.1093], ["Ga", 0.6667, 0.3333, 0.1093], ["Ga", 0.8333, 0.6667, 0.1093], ["Ga", 0.8333, 0.1667, 0.1093], ["N", 0.1667, 0.6667, 0.1227], ["N", 0.3333, 1.0, 0.1227], ["N", 0.1667, 0.1667, 0.1227], ["N", 0.3333, 0.5, 0.1227], ["N", 0.5, 0.8333, 0.1227], ["N", 0.5, 0.3333, 0.1227], ["N", 0.6667, 0.6667, 0.1227], ["N", 0.8333, 1.0, 0.1227], ["N", 0.6667, 0.1667, 0.1227], ["N", 0.8333, 0.5, 0.1227], ["N", 0.0, 0.8333, 0.1227], ["N", 1.0, 0.3333, 0.1227], ["Ga", 0.1667, 0.6667, 0.1639], ["Ga", 0.3333, 1.0, 0.1639], ["Ga", 0.1667, 0.1667, 0.1639], ["Ga", 0.3333, 0.5, 0.1639], ["Ga", 0.5, 0.8333, 0.1639], ["Ga", 0.5, 0.3333, 0.1639], ["Ga", 0.6667, 0.6667, 0.1639], ["Ga", 0.8333, 1.0, 0.1639], ["Ga", 0.6667, 0.1667, 0.1639], ["Ga", 0.8333, 0.5, 0.1639], ["Ga", 0.0, 0.8333, 0.1639], ["Ga", 1.0, 0.3333, 0.1639], ["N", 0.0, 0.5, 0.1774], ["N", 0.1667, 0.8333, 0.1774], ["N", 0.0, 0.0, 0.1774], ["N", 0.1667, 0.3333, 0.1774], ["N", 0.3333, 0.6667, 0.1774], ["N", 0.3333, 0.1667, 0.1774], ["N", 0.5, 0.5, 0.1774], ["N", 0.6667, 0.8333, 0.1774], ["N", 0.5, 0.0, 0.1774], ["N", 0.6667, 0.3333, 0.1774], ["N", 0.8333, 0.6667, 0.1774], ["N", 0.8333, 0.1667, 0.1774], ["Ga", 0.0, 0.5, 0.2185], ["Ga", 0.1667, 0.8333, 0.2185], ["Ga", 0.0, 0.0, 0.2185], ["Ga", 0.1667, 0.3333, 0.2185], ["Ga", 0.3333, 0.6667, 0.2185], ["Ga", 0.3333, 0.1667, 0.2185], ["Ga", 0.5, 0.5, 0.2185], ["Ga", 0.6667, 0.8333, 0.2185], ["Ga", 0.5, 0.0, 0.2185], ["Ga", 0.6667, 0.3333, 0.2185], ["Ga", 0.8333, 0.6667, 0.2185], ["Ga", 0.8333, 0.1667, 0.2185], ["N", 0.1667, 0.6667, 0.232], ["N", 0.3333, 1.0, 0.232], ["N", 0.1667, 0.1667, 0.232], ["N", 0.3333, 0.5, 0.232], ["N", 0.5, 0.8333, 0.232], ["N", 0.5, 0.3333, 0.232], ["N", 0.6667, 0.6667, 0.232], ["N", 0.8333, 1.0, 0.232], ["N", 0.6667, 0.1667, 0.232], ["N", 0.8333, 0.5, 0.232], ["N", 0.0, 0.8333, 0.232], ["N", 1.0, 0.3333, 0.232], ["H", 0.3333, 1.0, 0.2535], ["H", 0.1667, 0.1667, 0.2535], ["H", 0.3333, 0.5, 0.2535], ["H", 0.5, 0.8333, 0.2535], ["H", 0.6667, 0.6667, 0.2535], ["H", 0.6667, 0.1667, 0.2535], ["H", 0.8333, 0.5, 0.2535], ["H", 0.0, 0.8333, 0.2535], ["H", 1.0, 0.3333, 0.2535], ["O", 0.7375, 0.1364, 0.8712], ["O", 0.082, 0.7631, 0.8007], ["O", 0.0505, 0.2955, 0.8143], ["Si", 0.0585, 0.0176, 0.8838], ["O", 0.3903, 0.0198, 0.6633], ["O", 0.2799, 0.7852, 0.7661], ["O", 0.572, 0.5585, 0.7719], ["Al", 0.2839, 0.151, 0.6994], ["O", 0.5813, 0.4362, 0.82], ["Si", 0.7263, 0.2168, 0.7825], ["O", 0.1484, 0.3359, 0.9655], ["Al", 0.6682, 0.6918, 0.8814], ["Al", 0.5204, 0.3145, 0.9458], ["O", 0.3547, 0.6705, 0.7233], ["O", 0.6605, 0.4362, 0.7375], ["O", 0.8525, 0.2043, 0.6285], ["Al", 0.5255, 0.3635, 0.6561], ["O", 0.2392, 0.3994, 0.8654], ["O", 0.8656, 0.2244, 0.9608], ["Al", 0.6165, 0.168, 0.848], ["O", 0.6484, 0.0989, 0.6775], ["Al", 0.0489, 0.639, 0.6991], ["Al", 0.3048, 0.385, 0.6518], ["O", 0.6787, 0.9379, 0.7217], ["O", 0.8756, 0.5437, 0.8187], ["O", 0.7427, 0.8607, 0.8648], ["Al", 0.894, 0.6813, 0.7956], ["O", 0.8336, 0.7924, 0.6759], ["Al", 0.1394, 0.5685, 0.8678], ["Si", 0.5988, 0.5511, 0.7385], ["O", 0.3512, 0.2819, 0.6724], ["O", 0.1498, 0.761, 0.7245], ["O", 0.0629, 0.6675, 0.8586], ["O", 0.8101, 0.8006, 0.9696], ["O", 0.1824, 0.4086, 0.7135], ["O", 0.5028, 0.6019, 0.8678], ["Al", 0.838, 0.4819, 0.7473], ["Si", 0.9693, 0.1539, 0.7971], ["Al", 0.0623, 0.6289, 0.8221], ["Si", 0.0684, 0.0479, 0.7472], ["Al", 0.3532, 0.0088, 0.9496], ["O", 0.1746, 0.8792, 0.9614], ["O", 0.9649, 0.3242, 0.6752], ["O", 0.9596, 0.4922, 0.9623], ["O", 0.4545, 0.0916, 0.8621], ["Al", 0.1635, 0.6683, 0.6434], ["O", 0.2868, 0.973, 0.9149], ["Al", 0.7254, 0.4893, 0.8401], ["Al", 0.8127, 0.0634, 0.7426], ["O", 0.2195, 0.1244, 0.8818], ["Al", 0.0765, 0.2869, 0.8826], ["O", 0.1733, 0.6373, 0.6778], ["O", 0.8377, 0.3752, 0.7741], ["O", 0.7188, 0.3497, 0.8595], ["O", 0.9335, 0.6325, 0.6749], ["O", 0.1508, 0.1343, 0.7201], ["Al", 0.8367, 0.8886, 0.9361], ["Si", 0.3393, 0.5316, 0.7087], ["Al", 0.5171, 0.2454, 0.7472], ["O", 0.7729, 0.6198, 0.8685], ["O", 0.6796, 0.3252, 0.9625], ["O", 0.8728, 0.2048, 0.7199], ["O", 0.1751, 0.8323, 0.631], ["Si", 0.2469, 0.9889, 0.6473], ["O", 0.2853, 0.1095, 0.625], ["Al", 0.002, 0.3504, 0.6399], ["O", 0.8146, 0.6487, 0.6287], ["Al", 0.8574, 0.877, 0.8362], ["O", 0.4427, 0.2878, 0.775], ["O", 0.1739, 0.5605, 0.8303], ["O", 0.7784, 0.9868, 0.9188], ["Si", 0.8036, 0.6399, 0.6625], ["O", 0.9766, 0.1031, 0.8747], ["Al", 0.9684, 0.9589, 0.6629], ["O", 0.5011, 0.6935, 0.9693], ["O", 0.6701, 0.1757, 0.8137], ["Si", 0.0137, 0.2188, 0.9495], ["Al", 0.5286, 0.6059, 0.9402], ["Al", 0.8303, 0.151, 0.6826], ["O", 0.0301, 0.5131, 0.6268], ["O", 0.3788, 0.1705, 0.9638], ["O", 0.9932, 0.8827, 0.862], ["O", 0.0429, 0.2602, 0.9175], ["O", 0.3187, 0.6851, 0.6287], ["O", 0.8241, 0.1321, 0.7777], ["Al", 0.2162, 0.4254, 0.8245], ["Al", 0.4609, 0.7002, 0.6499], ["O", 0.4186, 0.9257, 0.718], ["Si", 0.4823, 0.4248, 0.7939], ["O", 0.805, 0.7426, 0.8137], ["O", 0.8802, 0.0256, 0.6822], ["O", 0.2858, 0.6301, 0.8877], ["O", 0.4898, 0.2552, 0.9124], ["Al", 0.1113, 0.8559, 0.9263], ["O", 0.45, 0.4909, 0.7215], ["O", 0.0028, 0.7028, 0.9105], ["O", 0.0015, 0.3928, 0.8743], ["O", 0.5485, 0.8206, 0.6746], ["O", 0.9754, 0.0611, 0.9597], ["O", 0.3923, 0.5058, 0.917], ["O", 0.5604, 0.6995, 0.621], ["O", 0.5363, 0.4715, 0.9605], ["O", 0.4472, 0.4206, 0.6293], ["O", 0.6101, 0.1612, 0.7581], ["Al", 0.5511, 0.9326, 0.6992], ["O", 0.0075, 0.9399, 0.9154], ["O", 0.9004, 0.965, 0.7376], ["O", 0.4312, 0.1838, 0.7162], ["O", 0.35, 0.4341, 0.8059], ["O", 0.9214, 0.6536, 0.7602], ["O", 0.3648, 0.5404, 0.6726], ["O", 0.9822, 0.9841, 0.6281], ["O", 0.5504, 0.0069, 0.6253], ["Al", 0.8214, 0.316, 0.8823], ["O", 0.7069, 0.6957, 0.7248], ["Al", 0.9545, 0.7119, 0.8768], ["Al", 0.7786, 0.8562, 0.7079], ["Al", 0.0131, 0.3697, 0.7111], ["Si", 0.3097, 0.7854, 0.7332], ["O", 0.0632, 0.1525, 0.7712], ["O", 0.6833, 0.712, 0.9189], ["Al", 0.1214, 0.7932, 0.7633], ["Si", 0.5513, 0.1012, 0.6508], ["O", 0.9557, 0.4865, 0.7207], ["O", 0.1155, 0.946, 0.7596], ["Si", 0.3624, 0.5383, 0.8857], ["O", 0.655, 0.5113, 0.6718], ["O", 0.9092, 0.0262, 0.8179], ["O", 0.1497, 0.9973, 0.6727], ["O", 0.4772, 0.977, 0.9628], ["Al", 0.3762, 0.1211, 0.8901], ["O", 0.8131, 0.3465, 0.9168], ["Al", 0.7837, 0.0162, 0.8837], ["O", 0.5894, 0.2587, 0.6412], ["O", 0.1582, 0.3452, 0.6308], ["Si", 0.8325, 0.3533, 0.9493]]}, "definitions": "The barrier for holes is the channel's valence edge less the insulator's, and that for electrons is the insulator's conduction edge less the channel's. By our own rule, the glass's valence edge passes over one filled level for every 20 anions, which in oxides usually puts it 0.2 to 0.7 eV under the highest, and with nitrogen can put it further. Its conduction edge passes over up to as many empty levels that are spread over fewer than ten atoms.", "run_times": ["r²SCAN and HSE06 on the channel's crystal (4 atoms): 11 s on 16 vCPUs (Intel Xeon).", "melt, quench and vibrations of the glass with PET-MAD, 6 runs (122 atoms): 1,939 to 2,261 s each on 4 vCPUs (AMD EPYC, Intel Xeon).", "r²SCAN relaxation of the glass in the DFT code, 6 runs (122 atoms): 97 to 336 s each on 16 vCPUs (AMD EPYC, Intel Xeon).", "levels of the glass in the DFT code, once with HSE06 and twice with dielectric-dependent PBE0, 6 runs (122 atoms): 254 to 381 s each on 16 vCPUs (Intel Xeon).", "melt and quench of the insulator on the channel with PET-MAD, 10 runs (304 atoms): 1,506 to 1,748 s each on 16 vCPUs (AMD EPYC).", "r²SCAN relaxation of the stack in the DFT code, 10 runs (394 atoms): 277 to 868 s each on 16 vCPUs (AMD EPYC, Intel Xeon)."]}